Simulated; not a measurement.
{"material": "ZrO2 with Ce on 6.25% of the cation sites, as a (001) film at +3% biaxial strain", "series": ["Fluorite oxides with 2 Ce on cation sites, in a cell of 32 formula units, as a (001) film at +3% strain: the host changes", "ZrO2 with 2 X on cation sites, in a cell of 32 formula units, as a (001) film at +3% strain: the element X changes", "ZrO2 with 2 Ce on cation sites, in a cell of 32 formula units, as a (001) film: the strain changes"], "method": "Plane-wave PAW DFT in our DFT code, with static nuclei, in a neutral periodic cell of 32 formula units, Zr30Ce2O64. Structures were searched with the learned potential PET-MAD, which also proposed the steps, and relaxed on r²SCAN+rVV10's forces at the k-point (¼, ¼, ¼). Values in r²SCAN, PBEsol and LDA are each relaxed again in that functional, on its own lattice, and HSE06's are single points on the r²SCAN+rVV10 structures. Energies, gaps and charges are taken on four k-points that include Γ, after a search for lower electronic states, which also tries spin in the main method, and in the others if the gap is narrow. A gap is between the last filled and the first empty level there, a defect's included. The smooth cutoff is centred at 570 eV, or 510 eV in HSE06. The film is a bulk cell with no surfaces, whose plane is held at this strain from the same composition's stress-free polar phase (positive is tensile). It can stretch and shear out of that plane. The polar phase's long axis is a, its polar and spacer layers alternate along b, and its polar axis is c. Space groups are those of the pure oxides. Each phase was tested for a plateau by relaxing its atoms further, towards 0.001 eV/Å, and then its cell if they moved, and any fall of over 0.5 meV per formula unit was kept. The cations are in one fixed quasi-random arrangement. VASP 6.6.1 repeated the r²SCAN+rVV10 points at (¼, ¼, ¼) and 600 eV. Coordinations are Hoppe's effective ones, with their weighted bond lengths. The search for the tetragonal phase leans against forms in which Hf and Zr lose their eighth bond, and of two searches for a sevenfold phase, one that keeps it whole is preferred to one that half collapses. Each rival phase is clamped to the same plane, in the lowest of the orientations that fit it best. The polar phase has the film's named orientation, and is listed again in its own lowest one, which is the fair match for its rivals. Lattices are in the first one's axes. The orientations that are tried follow the pure phase's shape and symmetry, so with dopants or vacancies an untried one can lie lower. The other methods keep the main one's orientations, which needn't be their lowest, as the functionals differ in how far they favour a denser one. A phase that wasn't found may last in an orientation that fits less well. Two cells' levels are lined up by the mean electrostatic potential at their O atoms. There is no vibrational, surface or interface energy.", "known_errors": ["The checks against measurements give mean differences, for r²SCAN+rVV10 unless another method is named. Our marks were set beforehand. A value's is in brackets, and changes between compositions or stresses have to be within 50% of their size, with 80% going the right way.", "The polar phase's lattice constants, against measured ones of HfO2 with Ce, Y or Zr and of ZrO2: 0.6% off on 16 values (mark 1%). This met our marks.", "The HSE06 gap, against a film of Hf0.5Zr0.5O2: 6% too high on 1 value (mark 10%). This met our marks.", "The tetragonal phase's energy over the monoclinic's at 0 K, against the heats of that change in hot HfO2 and ZrO2: 28% too high on 2 values (mark 30%); the change is 98% off. This missed our marks.", "Whether the dopants with which one lab found a high remanent polarisation (Y, La, Sr, Ba, Nd, Sm and Er) favour polar over monoclinic HfO2, at 6.25%, more than those with a low one (Al, Ga, In, Mg, Co and Ni): 42 of 42 pairs go the right way. This met our marks. The order within either group wasn't tested.", "Which way HfO2's phases move with more Y, Sr, Ba, Mg or Ce, against experiment: 5 of 6 go the right way. This met our marks. The wrong one is Mg's.", "Other dopants weren't checked, nor the effects of vacancies or strain.", "VASP's r²SCAN+rVV10 differs by 6% on 23 energies (of 36 meV per formula unit on average).", "In undoped crystals, on 33 energies (of 47 meV per formula unit on average), the differences from the RPA are 6% for r²SCAN+rVV10, 33% for r²SCAN, 13% for PBEsol, 35% for LDA and 50% for HSE06.", "A doped cell's stress-free phases are searched twice, the second time harder. So a lower form may remain.", "Another quasi-random arrangement of the dopants changed 84 energies between phases by 24% on average, and 28 meV per formula unit at most."], "energy_over_the_polar_phase_meV_per_formula_unit": {"monoclinic (P2₁/c)": {"r²SCAN+rVV10": -82.9, "r²SCAN": -96.5, "PBEsol": -101.4, "LDA": -92.1, "HSE06": -116.1, "r²SCAN+rVV10 in VASP": -82.4, "methods_agree_on_the_sign": "yes"}, "antipolar orthorhombic (Pbca)": {"r²SCAN+rVV10": -16.3, "r²SCAN": -6.2, "PBEsol": -14.4, "LDA": -21.2, "HSE06": -1.1, "r²SCAN+rVV10 in VASP": -16.2, "methods_agree_on_the_sign": "too close to tell"}, "best-oriented polar": {"r²SCAN+rVV10": -19.5, "r²SCAN": -19.5, "PBEsol": -17.9, "LDA": -17.6, "HSE06": -21.3, "r²SCAN+rVV10 in VASP": -19.3, "methods_agree_on_the_sign": "yes"}}, "lowest_of_these": {"r²SCAN+rVV10": "monoclinic", "r²SCAN": "monoclinic", "PBEsol": "monoclinic", "LDA": "monoclinic", "HSE06": "monoclinic", "r²SCAN+rVV10 in VASP": "monoclinic"}, "changes": {"from": "ZrO2 with Ce on 6.25% of the cation sites, as a (001) film at 0% biaxial strain", "the monoclinic (P2₁/c) phase's energy over that of the polar phase in the film's named orientation, in meV per formula unit": {"r²SCAN+rVV10": -66.6, "r²SCAN": -66.7, "PBEsol": -67.6, "LDA": -71.3, "HSE06": -75.2, "methods_agree_on_the_sign": "yes"}, "the antipolar orthorhombic (Pbca) phase's energy over that of the polar phase in the film's named orientation, in meV per formula unit": {"r²SCAN+rVV10": -7.5, "r²SCAN": -1.7, "PBEsol": -8.0, "LDA": -12.6, "HSE06": 1.0, "methods_agree_on_the_sign": "too close to tell"}, "the best-oriented polar phase's energy over that of the polar phase in the film's named orientation, in meV per formula unit": {"r²SCAN+rVV10": -19.5, "r²SCAN": -19.5, "PBEsol": -17.9, "LDA": -17.6, "HSE06": -21.3, "methods_agree_on_the_sign": "yes"}, "the polar phase's gap, in eV": {"r²SCAN+rVV10": -0.13, "r²SCAN": -0.11, "PBEsol": -0.11, "LDA": -0.13, "HSE06": -0.18, "methods_agree_on_the_sign": "yes"}, "the polar phase's last filled and first empty levels, in eV": {"HSE06": [-0.06, -0.24]}}, "phases": {"polar orthorhombic (Pca2₁)": {"search": "PET-MAD relaxed 17 starts, of which 17 kept this phase, and r²SCAN+rVV10 refined 1.", "r²SCAN+rVV10": {"a_b_c_A": [5.447, 5.24, 5.026], "angles_deg": [89.7, 90.0, 90.0], "volume_per_cation_site_A3": 35.87, "by_element": {"Ce": {"coordination": 6.6, "bond_A": 2.289, "bader_charge_e": 2.42}, "Zr": {"coordination": 6.4, "bond_A": 2.157, "bader_charge_e": 2.69}, "O": {"coordination": 3.2, "bond_A": 2.164, "bader_charge_e": -1.34}}, "mean_anion_shifts_from_fluorite_A": {"tetragonal_along_a": 0.398, "polar_along_c": 0.233, "antipolar_along_c": 0.248}, "mean_stress_in_the_plane_GPa": 10.5, "rms_shift_from_the_pure_phase_A": 0.11}, "r²SCAN": {"a_b_c_A": [5.464, 5.251, 5.047], "angles_deg": [89.7, 90.0, 90.0]}, "PBEsol": {"a_b_c_A": [5.432, 5.229, 5.01], "angles_deg": [89.7, 90.0, 90.0]}, "LDA": {"a_b_c_A": [5.386, 5.195, 4.96], "angles_deg": [89.7, 90.0, 90.0]}, "gap_eV": {"r²SCAN+rVV10": 2.24, "r²SCAN": 2.22, "PBEsol": 1.98, "LDA": 2.02, "HSE06": 3.8}}, "monoclinic (P2₁/c)": {"search": "PET-MAD relaxed 18 starts, of which 18 kept this phase, and r²SCAN+rVV10 refined 2.", "r²SCAN+rVV10": {"a_b_c_A": [5.447, 5.24, 5.138], "angles_deg": [90.0, 99.3, 90.0], "volume_per_cation_site_A3": 36.18, "by_element": {"Ce": {"coordination": 6.6, "bond_A": 2.259, "bader_charge_e": 2.41}, "Zr": {"coordination": 6.6, "bond_A": 2.149, "bader_charge_e": 2.68}, "O": {"coordination": 3.4, "bond_A": 2.157, "bader_charge_e": -1.33}}, "mean_stress_in_the_plane_GPa": 3.8}, "r²SCAN": {"a_b_c_A": [5.464, 5.251, 5.152], "angles_deg": [90.0, 99.4, 90.0]}, "PBEsol": {"a_b_c_A": [5.432, 5.229, 5.13], "angles_deg": [90.0, 99.7, 90.0]}, "LDA": {"a_b_c_A": [5.386, 5.195, 5.092], "angles_deg": [90.0, 99.7, 90.0]}, "gap_eV": {"r²SCAN+rVV10": 2.47, "r²SCAN": 2.44, "PBEsol": 2.2, "LDA": 2.25, "HSE06": 4.06}, "last_filled_and_first_empty_levels'_shifts_from_the_polar_phase_eV": {"HSE06": [0.0, 0.26]}}, "antipolar orthorhombic (Pbca)": {"search": "PET-MAD relaxed 17 starts, of which 17 kept this phase, and r²SCAN+rVV10 refined 1.", "r²SCAN+rVV10": {"a_b_c_A": [5.447, 5.24, 4.932], "volume_per_cation_site_A3": 35.2, "by_element": {"Ce": {"coordination": 6.7, "bond_A": 2.287, "bader_charge_e": 2.41}, "Zr": {"coordination": 6.8, "bond_A": 2.172, "bader_charge_e": 2.69}, "O": {"coordination": 3.4, "bond_A": 2.175, "bader_charge_e": -1.33}}, "mean_stress_in_the_plane_GPa": 10.6}, "r²SCAN": {"a_b_c_A": [5.464, 5.251, 4.947]}, "PBEsol": {"a_b_c_A": [5.432, 5.229, 4.921]}, "LDA": {"a_b_c_A": [5.386, 5.195, 4.884]}, "gap_eV": {"r²SCAN+rVV10": 2.39, "r²SCAN": 2.34, "PBEsol": 2.11, "LDA": 2.16, "HSE06": 3.95}, "last_filled_and_first_empty_levels'_shifts_from_the_polar_phase_eV": {"HSE06": [-0.08, 0.07]}}, "tetragonal (P4₂/nmc)": {"search": "PET-MAD relaxed 1 start, of which 0 kept this phase, and r²SCAN+rVV10 refined 1.", "not_found": "In r²SCAN+rVV10 it relaxed to a structure nearer to the monoclinic phase. It ended 0.08 Å rms from the pure monoclinic phase, with 0 atoms over 0.7 Å from its sites, and 10% of the way to the tetragonal phase. That end lies at -80.9 meV per formula unit from the polar phase."}, "best-oriented polar": {"search": "PET-MAD relaxed 18 starts, of which 18 kept this phase, and r²SCAN+rVV10 refined 2.", "r²SCAN+rVV10": {"a_b_c_A": [5.447, 5.24, 4.995], "angles_deg": [89.7, 90.0, 90.0], "volume_per_cation_site_A3": 35.65, "by_element": {"Ce": {"coordination": 6.6, "bond_A": 2.283, "bader_charge_e": 2.42}, "Zr": {"coordination": 6.4, "bond_A": 2.155, "bader_charge_e": 2.69}, "O": {"coordination": 3.2, "bond_A": 2.161, "bader_charge_e": -1.34}}, "mean_stress_in_the_plane_GPa": 8.5}, "r²SCAN": {"a_b_c_A": [5.464, 5.251, 5.013], "angles_deg": [89.7, 90.0, 90.0]}, "PBEsol": {"a_b_c_A": [5.432, 5.229, 4.98], "angles_deg": [89.7, 90.0, 90.0]}, "LDA": {"a_b_c_A": [5.386, 5.195, 4.935], "angles_deg": [89.7, 90.0, 90.0]}, "gap_eV": {"r²SCAN+rVV10": 2.28, "r²SCAN": 2.25, "PBEsol": 2.01, "LDA": 2.04, "HSE06": 3.87}, "last_filled_and_first_empty_levels'_shifts_from_the_polar_phase_eV": {"HSE06": [-0.01, 0.06]}}, "non-polar orthorhombic (Pbcn)": {"not_found": "It wasn't found without stress, so it wasn't tried as a film."}}, "r²SCAN+rVV10_structure_of_the_polar_phase": {"cell_A": [[10.895, 0.0, 0.0], [0.0, 10.481, 0.0], [-0.003, 0.052, 10.052]], "fractional_positions": {"Ce": "0.0099 0.0012 0.0039; 0.2405 0.5016 0.2522", "Zr": "0.0142 0.0066 0.5002; 0.9819 0.2460 0.2542; 0.9834 0.2453 0.7513; 0.0118 0.5075 0.9973; 0.0132 0.5060 0.5029; 0.9852 0.7400 0.2504; 0.9866 0.7407 0.7456; 0.2384 0.0066 0.2524; 0.2364 0.0072 0.7477; 0.2634 0.2394 0.9940; 0.2656 0.2418 0.5025; 0.2352 0.5065 0.7523; 0.2675 0.7436 0.0016; 0.2670 0.7478 0.5037; 0.5152 0.0058 0.9986; 0.5161 0.0083 0.5001; 0.4849 0.2415 0.2466; 0.4859 0.2446 0.7505; 0.5150 0.5059 0.9987; 0.5144 0.5093 0.4988; 0.4880 0.7472 0.2505; 0.4867 0.7440 0.7505; 0.7355 0.0086 0.2487; 0.7351 0.0061 0.7489; 0.7620 0.2464 0.0007; 0.7631 0.2447 0.5003; 0.7343 0.5077 0.2505; 0.7341 0.5063 0.7479; 0.7646 0.7404 0.9976; 0.7651 0.7456 0.4991", "O": "0.1460 0.1374 0.1250; 0.1047 0.1372 0.3727; 0.1441 0.1359 0.6210; 0.1136 0.1454 0.8692; 0.0633 0.4019 0.1705; 0.1719 0.3985 0.4334; 0.0662 0.4071 0.6784; 0.1817 0.4066 0.9274; 0.1360 0.6457 0.1196; 0.1050 0.6389 0.3772; 0.1448 0.6380 0.6234; 0.1055 0.6342 0.8697; 0.0765 0.9016 0.1864; 0.1847 0.9084 0.4302; 0.0693 0.9046 0.6752; 0.1855 0.9004 0.9189; 0.3940 0.1057 0.1232; 0.3583 0.1156 0.3736; 0.3946 0.1139 0.6228; 0.3587 0.1093 0.8719; 0.3223 0.3329 0.1666; 0.4238 0.3548 0.4147; 0.3178 0.3446 0.6740; 0.4302 0.3455 0.9209; 0.3986 0.6175 0.1217; 0.3643 0.6217 0.3792; 0.3945 0.6127 0.6265; 0.3567 0.6121 0.8749; 0.3215 0.8457 0.1737; 0.4322 0.8519 0.4215; 0.3223 0.8468 0.6737; 0.4339 0.8445 0.9231; 0.6401 0.1399 0.1235; 0.6065 0.1399 0.3740; 0.6441 0.1382 0.6237; 0.6054 0.1375 0.8731; 0.5671 0.4054 0.1714; 0.6780 0.4054 0.4232; 0.5678 0.4043 0.6707; 0.6779 0.4044 0.9207; 0.6445 0.6386 0.1238; 0.6085 0.6403 0.3737; 0.6435 0.6390 0.6232; 0.6076 0.6380 0.8734; 0.5734 0.9051 0.1719; 0.6818 0.9054 0.4209; 0.5704 0.9049 0.6722; 0.6831 0.9043 0.9217; 0.8846 0.1200 0.1296; 0.8549 0.1129 0.3766; 0.8946 0.1133 0.6245; 0.8517 0.1173 0.8717; 0.8155 0.3491 0.1731; 0.9268 0.3478 0.4234; 0.8181 0.3470 0.6718; 0.9291 0.3447 0.9239; 0.8907 0.6121 0.1229; 0.8562 0.6140 0.3726; 0.8921 0.6125 0.6223; 0.8556 0.6054 0.8727; 0.8263 0.8531 0.1650; 0.9315 0.8456 0.4231; 0.8197 0.8467 0.6709; 0.9286 0.8312 0.9176"}}, "run_times": ["one phase's search with PET-MAD, and its r²SCAN+rVV10 relaxations in our DFT code, 10 runs (96 atoms): 181 to 484 s each on 4 vCPUs (AMD EPYC).", "tighter r²SCAN+rVV10 relaxations of the phases in our DFT code, 5 runs (96 atoms): 47 to 159 s each on 8 vCPUs (AMD EPYC, Intel Xeon).", "one phase's r²SCAN+rVV10 relaxations in our DFT code as a clamped film, with starts and steps from PET-MAD, 5 runs (96 atoms): 143 to 384 s each on 8 vCPUs (AMD EPYC, Intel Xeon).", "r²SCAN+rVV10 single points in our DFT code, with a search for lower electronic states and Bader charges (96 atoms): 4,718 s on 8 vCPUs (Intel Xeon).", "the phases, bands and saddle relaxed again in r²SCAN, in our DFT code, with steps from PET-MAD (96 atoms): 6,387 s on 8 vCPUs (Intel Xeon).", "tighter r²SCAN relaxations of the phases in our DFT code (96 atoms): 205 s on 8 vCPUs (Intel Xeon).", "r²SCAN single points in our DFT code, with a search for lower electronic states (96 atoms): 1,604 s on 8 vCPUs (Intel Xeon).", "the phases, bands and saddle relaxed again in PBEsol, in our DFT code, with steps from PET-MAD (96 atoms): 2,177 s on 8 vCPUs (AMD EPYC).", "tighter PBEsol relaxations of the phases in our DFT code (96 atoms): 207 s on 8 vCPUs (AMD EPYC).", "PBEsol single points in our DFT code, with a search for lower electronic states (96 atoms): 352 s on 8 vCPUs (AMD EPYC).", "the phases, bands and saddle relaxed again in LDA, in our DFT code, with steps from PET-MAD (96 atoms): 3,966 s on 8 vCPUs (Intel Xeon).", "tighter LDA relaxations of the phases in our DFT code (96 atoms): 571 s on 8 vCPUs (Intel Xeon).", "LDA single points in our DFT code, with a search for lower electronic states (96 atoms): 771 s on 8 vCPUs (Intel Xeon).", "HSE06 single points in our DFT code, with a search for lower electronic states, 2 runs (96 atoms): 83 to 107 s each on one H100."]}